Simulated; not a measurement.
{"material": "amorphous SiO₂/largely crystalline HfO₂ with an oxide layer of 75% Li and 25% W", "family": "dipole layers between amorphous silica and largely crystalline hafnia", "design": {"dopant": "Li", "codopant": "W", "share": 25}, "added_cations_1e14_per_cm2": {"Li": 5.44, "W": 1.81}, "method": "Learned potentials made this structure. NEP89 quenched the two films, and PET-MAD relaxed them, and then, with every mass set to 25 u, melted the middle of the stack at 5000 K, held it at 3200 K for 4.5 ps, cooled it to 1400 K in 9 ps and then to 100 K, and relaxed it. r²SCAN at 500 eV (PAW, Γ point, dipole correction) then relaxed it for up to 12 steps, towards 0.12 eV/Å. Atoms tagged 0 stayed where the potentials put them, and those tagged 2 moved as one body. The undoped stacks' and crystalline oxides' values were calculated beforehand in the DFT code, with the same PAW files. A threshold shift is the vacuum step of a blank, which is the same stack with a layer of HfO₂, less this stack's.", "check_against_measurements": "This method missed its check: for six elements, differences between mean shifts were 0.32 V off, where 0.25 was allowed and predicting no change gives 0.44. That supports a large change's direction, and not its size. The other quantities are unchecked. No measured shift was compared for Li. No measured shift was compared for W.", "limits": "There is no silicon channel, gate metal or fixed charge, and the layer was put at the interface by hand. The potentials have no explicit long-range electrostatics. PET-MAD's energies favour large dipoles more than r²SCAN's do, so it probably exaggerates differences between layers. The slab's free faces can set its gap. The melt's height is fixed by an assumed volume for each oxide, which the added thickness mostly repeats.", "note": "This is one small glass. Its step scatters from glass to glass by 0.6 to 1.2 V, depending on the layer, so only the mean of many is a prediction. A state's shares are as the DFT code divides it among the atoms, and another division would give other shares.", "zero_of_the_shifts": "The blank only adds HfO₂ to HfO₂, which should shift nothing, yet its vacuum step lies 0.26 ± 0.05 V from that of the stack with no layer, for an unknown cause. So the zero of these shifts is unsure by about that much, and those from the blank were mostly more negative than the measured ones.", "threshold_shift_of_all_cells_V": {"mean": -0.741, "standard_error": 0.079, "cells": 127, "mean_from_the_stack_with_no_layer": -0.474}, "r2SCAN": {"vacuum_step_hafnia_less_silica_eV": -2.433, "slab_gap_eV": 2.516, "highest_filled_state_shares": {"Si": 0.05, "O": 0.93, "Hf": 0.0, "Li": 0.02, "W": 0.0}, "lowest_empty_state_shares": {"Si": 0.0, "O": 0.39, "Hf": 0.6, "Li": 0.0, "W": 0.0}, "threshold_shift_V": 0.58, "largest_force_left_eV_per_angstrom": 0.117, "dopants": {"Li": {"effective_coordination_number": 3.14, "oxygen_bond_angstrom": 1.945, "share_of_its_oxygens_on_Si": 0.4, "share_of_its_oxygens_on_Hf": 0.7}, "W": {"effective_coordination_number": 3.73, "oxygen_bond_angstrom": 1.769, "share_of_its_oxygens_on_Si": 0.25, "share_of_its_oxygens_on_Hf": 0.25}}, "Si_O_Si_bridges": 43, "oxygens_on_one_Si": 10, "O_O_bonds": 0}, "structure_from_the_learned_potentials": {"cell_angstrom": [10.5, 10.5, 28.0], "elements": "Si Si Si O O O O O Si O O O O O O O O O Si O Si O O O Si O O O O O Si O Si O O Si Si O Si Si Si O O O Si O O O Si O O Si O Si Si O O O O O O O O Si O O O Si Si O Si Si Hf O O Hf Hf O Hf O O O O O O Hf O Hf O Hf Hf O O Hf Hf O O O O Hf O O Hf O O O O Hf Hf Hf O Hf O O O O O Hf O O O O O Hf O Hf Hf O Hf O O O Hf O Hf O O O O O Hf O O O O Li O O O W Li Li O Li Li O Li O O O W", "tags": "10100011001001011011010010101011010110001111011001101101000110010101100012212221222112122222121212221112112111221111212111212122111122222121112111111111111111111", "positions_angstrom": [[3.21, 9.714, 13.096], [5.356, 6.507, 5.717], [5.415, 1.817, 9.069], [4.18, 5.397, 5.556], [1.628, 4.806, 5.485], [1.114, 8.47, 7.651], [4.392, 2.565, 10.056], [4.607, 3.481, 12.526], [8.049, 5.33, 5.929], [6.78, 2.412, 8.382], [6.411, 7.234, 15.367], [6.089, 2.103, 5.865], [2.906, 4.525, 7.781], [1.21, 0.996, 17.202], [0.042, 10.028, 5.853], [4.495, 6.875, 13.47], [2.668, 6.342, 15.24], [6.75, 5.894, 5.124], [2.981, 5.599, 9.035], [4.707, 9.435, 12.584], [1.043, 8.726, 6.059], [2.365, 8.395, 13.538], [2.514, 9.02, 5.5], [9.442, 9.755, 8.185], [10.436, 1.773, 9.288], [4.476, 9.098, 7.404], [2.313, 10.44, 11.996], [7.927, 3.803, 6.438], [10.229, 9.89, 12.345], [8.487, 1.21, 6.634], [9.331, 4.093, 10.509], [0.834, 1.119, 10.428], [0.017, 8.71, 8.809], [8.002, 0.72, 11.95], [3.513, 2.834, 5.844], [4.356, 10.174, 15.647], [7.78, 1.552, 10.593], [0.571, 7.324, 5.399], [4.574, 1.642, 6.217], [4.758, 7.742, 8.237], [3.868, 3.711, 11.061], [8.92, 1.218, 9.522], [5.4, 8.122, 9.621], [6.286, 0.934, 10.18], [0.358, 5.767, 5.838], [10.416, 3.339, 9.554], [0.827, 9.093, 10.151], [5.62, 6.753, 7.3], [9.351, 6.058, 8.364], [1.631, 5.727, 9.964], [8.679, 5.14, 9.496], [4.083, 9.208, 5.823], [4.081, 5.064, 10.166], [1.395, 5.058, 11.438], [9.804, 0.37, 7.057], [9.691, 7.398, 9.175], [4.896, 7.964, 5.098], [0.142, 5.61, 7.459], [4.504, 1.344, 7.821], [7.78, 8.789, 12.982], [6.445, 5.94, 19.103], [0.369, 1.413, 7.761], [4.37, 0.25, 5.399], [2.882, 6.849, 13.706], [9.456, 5.36, 5.102], [10.285, 4.827, 11.625], [3.315, 7.041, 8.404], [0.896, 10.252, 11.258], [8.707, 10.086, 12.852], [8.207, 6.273, 7.25], [3.06, 4.377, 6.157], [7.349, 2.369, 6.846], [5.997, 8.281, 13.759], [9.897, 5.167, 22.846], [6.4, 7.974, 22.901], [8.119, 10.185, 18.663], [1.15, 9.125, 22.47], [9.899, 10.417, 22.847], [8.148, 3.874, 22.475], [5.893, 1.901, 14.85], [1.149, 7.655, 21.08], [1.147, 5.131, 20.888], [2.897, 5.167, 22.841], [10.442, 2.392, 12.853], [3.297, 0.164, 14.469], [2.899, 1.291, 21.371], [10.018, 3.758, 19.078], [8.151, 9.124, 22.474], [6.396, 2.724, 22.902], [6.398, 1.288, 21.376], [1.148, 3.875, 22.469], [8.146, 2.403, 21.088], [8.238, 8.676, 17.19], [2.899, 6.541, 21.371], [8.315, 4.906, 18.812], [4.657, 10.38, 20.889], [6.37, 0.925, 19.203], [2.9, 7.977, 22.897], [4.654, 5.131, 20.89], [4.649, 3.875, 22.472], [2.947, 1.072, 19.199], [2.837, 6.319, 19.135], [1.174, 10.163, 18.713], [8.149, 7.654, 21.085], [3.32, 2.985, 15.392], [4.624, 6.449, 17.299], [8.148, 5.128, 20.891], [2.73, 7.451, 17.239], [9.917, 7.591, 17.66], [2.949, 2.435, 17.544], [4.651, 7.655, 21.083], [9.896, 1.289, 21.374], [9.934, 6.314, 19.278], [1.002, 6.228, 17.231], [3.762, 8.761, 16.118], [7.968, 3.337, 17.754], [8.148, 10.379, 20.892], [4.524, 5.02, 18.768], [6.398, 5.165, 22.848], [8.368, 6.173, 17.25], [9.931, 9.038, 19.044], [2.856, 3.786, 19.115], [1.147, 10.38, 20.887], [9.806, 2.336, 17.586], [9.902, 7.976, 22.897], [4.645, 10.229, 18.828], [4.652, 9.125, 22.472], [1.146, 2.404, 21.08], [1.174, 4.893, 18.793], [6.123, 8.918, 18.482], [5.562, 4.598, 15.03], [1.271, 3.556, 17.217], [6.4, 6.538, 21.375], [4.649, 2.405, 21.082], [9.898, 6.54, 21.373], [6.399, 10.415, 22.85], [2.9, 10.417, 22.84], [8.364, 0.873, 17.132], [2.897, 2.727, 22.895], [1.013, 8.775, 17.019], [6.644, 7.308, 17.296], [2.965, 9.008, 18.697], [9.899, 2.726, 22.899], [9.902, 1.027, 19.218], [9.898, 2.877, 15.584], [1.453, 10.202, 15.741], [2.284, 3.678, 11.434], [4.33, 0.673, 16.948], [4.826, 3.386, 17.708], [9.193, 2.315, 14.034], [5.451, 9.496, 10.693], [4.758, 6.193, 15.345], [7.925, 3.398, 13.625], [6.43, 2.31, 17.714], [7.296, 0.433, 15.566], [1.98, 5.947, 12.679], [1.517, 4.829, 15.728], [8.768, 0.432, 14.283], [5.826, 9.835, 15.066], [8.083, 3.124, 10.952], [4.818, 3.193, 14.395]]}, "structure_after_r2SCAN": {"cell_angstrom": [10.5, 10.5, 28.0], "elements": "Si Si Si O O O O O Si O O O O O O O O O Si O Si O O O Si O O O O O Si O Si O O Si Si O Si Si Si O O O Si O O O Si O O Si O Si Si O O O O O O O O Si O O O Si Si O Si Si Hf O O Hf Hf O Hf O O O O O O Hf O Hf O Hf Hf O O Hf Hf O O O O Hf O O Hf O O O O Hf Hf Hf O Hf O O O O O Hf O O O O O Hf O Hf Hf O Hf O O O Hf O Hf O O O O O Hf O O O O Li O O O W Li Li O Li Li O Li O O O W", "tags": "10100011001001011011010010101011010110001111011001101101000110010101100012212221222112122222121212221112112111221111212111212122111122222121112111111111111111111", "positions_angstrom": [[3.278, 9.595, 13.073], [5.356, 6.507, 5.717], [5.433, 1.792, 9.065], [4.18, 5.397, 5.556], [1.628, 4.806, 5.485], [1.114, 8.47, 7.651], [4.426, 2.522, 10.075], [4.636, 3.464, 12.513], [8.049, 5.33, 5.929], [6.78, 2.412, 8.382], [6.536, 7.1, 15.281], [6.089, 2.103, 5.865], [2.906, 4.525, 7.781], [1.371, 0.776, 17.157], [0.042, 10.028, 5.853], [4.569, 6.739, 13.413], [2.783, 6.203, 15.206], [6.75, 5.894, 5.124], [2.995, 5.593, 9.031], [4.772, 9.313, 12.557], [1.043, 8.726, 6.059], [2.442, 8.275, 13.528], [2.514, 9.02, 5.5], [9.442, 9.755, 8.185], [10.486, 1.748, 9.304], [4.476, 9.098, 7.404], [2.368, 10.352, 12.007], [7.927, 3.803, 6.438], [10.26, 9.901, 12.275], [8.487, 1.21, 6.634], [9.336, 4.072, 10.498], [0.961, 1.111, 10.395], [0.017, 8.71, 8.809], [7.982, 0.711, 11.995], [3.513, 2.834, 5.844], [4.48, 9.992, 15.602], [7.801, 1.522, 10.611], [0.571, 7.324, 5.399], [4.574, 1.642, 6.217], [4.758, 7.742, 8.237], [3.892, 3.685, 11.048], [8.995, 1.154, 9.615], [5.414, 8.116, 9.613], [6.321, 0.894, 10.155], [0.358, 5.767, 5.838], [10.421, 3.314, 9.554], [0.862, 9.08, 10.128], [5.62, 6.753, 7.3], [9.351, 6.058, 8.364], [1.647, 5.705, 9.966], [8.691, 5.127, 9.494], [4.083, 9.208, 5.823], [4.1, 5.037, 10.154], [1.41, 5.001, 11.419], [9.804, 0.37, 7.057], [9.686, 7.399, 9.178], [4.896, 7.964, 5.098], [0.142, 5.61, 7.459], [4.504, 1.344, 7.821], [7.866, 8.708, 12.906], [6.602, 5.704, 19.056], [0.369, 1.413, 7.761], [4.37, 0.25, 5.399], [2.962, 6.728, 13.673], [9.456, 5.36, 5.102], [10.299, 4.789, 11.618], [3.315, 7.041, 8.404], [0.963, 10.239, 11.226], [8.747, 10.042, 12.809], [8.207, 6.273, 7.25], [3.06, 4.377, 6.157], [7.349, 2.369, 6.846], [6.097, 8.134, 13.66], [10.06, 4.904, 22.792], [6.564, 7.711, 22.848], [8.271, 9.956, 18.605], [1.314, 8.862, 22.417], [10.062, 10.154, 22.793], [8.311, 3.612, 22.421], [6.004, 1.729, 14.708], [1.312, 7.392, 21.026], [1.311, 4.868, 20.834], [3.061, 4.904, 22.788], [10.469, 2.329, 12.804], [3.386, 0.003, 14.471], [3.062, 1.028, 21.318], [10.176, 3.53, 19.009], [8.314, 8.861, 22.421], [6.559, 2.462, 22.848], [6.561, 1.025, 21.323], [1.312, 3.612, 22.416], [8.31, 2.141, 21.035], [8.386, 8.447, 17.157], [3.063, 6.278, 21.318], [8.464, 4.68, 18.746], [4.82, 10.118, 20.835], [6.533, 0.677, 19.157], [3.063, 7.714, 22.843], [4.818, 4.868, 20.836], [4.812, 3.612, 22.418], [3.101, 0.832, 19.155], [2.993, 6.085, 19.091], [1.334, 9.932, 18.658], [8.313, 7.391, 21.032], [3.464, 2.813, 15.367], [4.772, 6.219, 17.236], [8.311, 4.865, 20.838], [2.888, 7.233, 17.192], [10.068, 7.371, 17.613], [3.108, 2.222, 17.495], [4.815, 7.392, 21.03], [10.06, 1.026, 21.321], [10.086, 6.077, 19.223], [1.155, 6.012, 17.186], [3.916, 8.577, 16.097], [8.11, 3.1, 17.726], [8.311, 10.116, 20.838], [4.687, 4.794, 18.711], [6.562, 4.902, 22.795], [8.517, 5.946, 17.184], [10.093, 8.798, 19.004], [3.013, 3.557, 19.062], [1.31, 10.117, 20.834], [9.961, 2.11, 17.535], [10.065, 7.714, 22.844], [4.798, 9.99, 18.772], [4.816, 8.862, 22.419], [1.31, 2.141, 21.027], [1.331, 4.663, 18.734], [6.25, 8.674, 18.4], [5.706, 4.428, 15.043], [1.437, 3.344, 17.159], [6.564, 6.276, 21.322], [4.813, 2.143, 21.029], [10.061, 6.277, 21.32], [6.563, 10.152, 22.797], [3.064, 10.155, 22.787], [8.521, 0.644, 17.082], [3.06, 2.464, 22.842], [1.166, 8.564, 16.978], [6.796, 7.078, 17.204], [3.119, 8.778, 18.66], [10.062, 2.464, 22.846], [10.058, 0.788, 19.164], [10.013, 2.732, 15.562], [1.562, 9.989, 15.701], [2.304, 3.626, 11.398], [4.502, 0.48, 16.909], [4.996, 3.153, 17.683], [9.254, 2.221, 14.015], [5.507, 9.489, 10.673], [4.885, 6.041, 15.259], [8.012, 3.349, 13.661], [6.574, 2.085, 17.668], [7.397, 0.277, 15.509], [2.014, 5.85, 12.679], [1.616, 4.66, 15.691], [8.845, 0.333, 14.264], [5.938, 9.667, 14.99], [8.086, 3.102, 10.945], [4.939, 3.061, 14.348]]}, "run_times": ["melt and quench of 2 cells with the learned potential PET-MAD, 64 runs (161 atoms): 2,930 to 5,419 s each on 4 vCPUs (AMD EPYC, Intel Xeon).", "r²SCAN relaxation, 127 runs (161 atoms): 95 to 744 s each on 16 vCPUs (AMD EPYC, Intel Xeon).", "HSE06 single point, 4 runs (161 atoms): 447 to 603 s each on 16 vCPUs (AMD EPYC, Intel Xeon)."]}